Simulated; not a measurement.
{"formula": "In2ZrF11", "space_group": "Ibam", "property": "refractive index and optical absorption", "method": {"name": "r²SCAN by independent particles, moved to HSE06's gap, without excitons, local fields, phonons or spin–orbit coupling", "program": "dft", "known_error": "We have no test on magnets, and in our tests on 54 other crystals with direct gaps over 1.2 eV, it missed the refractive index measured below the gap by 3% on average."}, "notes": ["Spin–orbit coupling, which is left out, may change the gap and this spectrum.", "The onsets share the error of HSE06's gap. We have no test on such magnets, and in our tests on 44 magnetic insulators of 3d metals HSE06 missed the measured gap by 0.7 eV on average.", "Coordinates of k are in the reciprocal axes of the conventional cell.", "The remaining notes are on the crystal's structure and ground state.", "Where the moments lie on non-metals, the gap in r²SCAN can be far narrower than a hybrid functional's.", "r²SCAN can choose the wrong magnetic order, or give one to a crystal that really has none."], "caution": "Some of these results are doubtful; see the notes after them.", "values": {"refractive_index_at_long_wavelengths": 1.59, "electronic_permittivity": 2.54, "refractive_index_at_589_nm": 1.65, "refractive_index_at_589_nm_by_polarisation": {"along a": 1.58, "along b": 1.87, "along c": 1.49}, "birefringence_at_long_wavelengths": 0.274, "birefringence_at_589_nm": 0.377, "abbe_number": 10, "onset_of_direct_absorption_at_1_per_μm_eV": 3.12, "onset_above_band_gap_eV": 0.11, "onset_of_direct_absorption_at_10_per_μm_eV": 3.35, "direct_absorption_at_589_nm_per_μm": 0, "efficiency_of_an_ideal_solar_cell_0.5_μm_thick_by_direct_absorption_percent": 3.1}, "structure": {"cell": {"a": 7.8, "b": 9.807, "c": 10.315}, "sites": [["In", "8j", 0.1659, 0.3049, 0], ["Zr", "4a", 0, 0, 0.25], ["F", "4d", 0.5, 0, 0], ["F", "8j", 0.1066, 0.6899, 0], ["F", "16k", 0.0978, 0.1665, 0.1453], ["F", "16k", 0.2089, 0.0734, 0.364]], "relaxed_in": "r²SCAN", "starting_structure": "a calculated one from the Alexandria database"}, "ground_state": {"method": "r²SCAN", "program": "dft", "energy_above_hull_meV_per_atom": 81, "magnetic_order": "ferromagnetic", "kind_of_order_is_decided_in_this_method": false}, "notes_on_the_results": {"notes": ["Every transition is moved up by 1.66 eV, which makes the least direct gap 3.04 eV, as in HSE06. The band gap in HSE06 is 3.02 eV, and without phonons nothing is absorbed between the two.", "The transition across r²SCAN's least direct gap, at the zone-boundary point k = (0, 0, 1), is forbidden or nearly so: its Kane energy 2|p|²/m is under 0.01 eV. No transition at that point up to 3.0 eV higher has a mean Kane energy of 1 eV.", "Some polarisation reaches 1 per μm at 3.10 eV, and at 3.35 eV all of them do, a spread of 0.25 eV. By axis, it is first reached at 3.10 eV along a, 3.15 eV along b and 3.35 eV along c. In between, the strongest absorption falls back to 1.0 per μm, at 3.22 eV.", "Up to 10 eV, the mean ε₂, smoothed by 0.1 eV, has peaks of 2.7 at 3.9 eV, 1.1 at 8.8 eV and 1.5 at 9.5 eV.", "Sunlight (AM1.5G) offers 1.8 mA/cm² above the band gap of 3.02 eV, of which a film 500 nm thick on a mirror, with no reflection at its front, absorbs 1.2. With only the radiative loss of a perfect absorber with that gap, a film's efficiency would be 3.1%. That is as uncertain as the absorption near the edge.", "The shift exceeds the gap that it corrects, so the strength of the absorption near the edge is uncertain. Where that absorption is strong, the index is uncertain too, even at long wavelengths. In a magnet one shift for all transitions is crude, and those within an ion's own shell, which colour many such crystals, are missing.", "The remaining notes are on the crystal's structure and ground state.", "The magnetic order is undecided, since the lowest states are too close to rank with confidence."]}, "run_times": {"this_property": ["HSE06 single point with band energies (28 atoms, 3×3×3 k-mesh, bands at 6 k-points, spin-polarised): 70 s on 16 vCPUs (AMD EPYC).", "r²SCAN single point with independent-particle optics (28 atoms, 96 k-points, 48-point k-mesh for the optics, 211 bands, k·p interpolation between the k-points, spin-polarised): 50 s on 16 vCPUs (AMD EPYC).", "r²SCAN single point with independent-particle optics (28 atoms, 96 k-points, 1 k-point for the optics, 46 empty bands, spin-polarised): 47 s on 16 vCPUs (AMD EPYC).", "Together these used 45 vCPU-minutes."]}}